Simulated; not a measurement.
{"formula": "CuIn5", "space_group": "P4/mmm", "property": "Bader charges", "method": {"name": "r²SCAN, with Bader's analysis of the density", "program": "our DFT code", "known_error": "In our tests on over 100 crystals, our DFT code's and VASP's mean charges of an element differed by 0.01 e in the median, and by about 0.3 e at most, in perchlorates, where our DFT code's match a calculation with all the electrons."}, "notes": ["Sites are numbered by element in the order of the structure's list, and are given only where an element's atoms differ by 0.05 e or more.", "A Bader charge is not an oxidation state: in a salt it's usually smaller, and in an alloy it also counts how the atoms share the space.", "Our own script averages the atoms' charges, and gives any maximum of the density on a bond between two like atoms of a non-metal or metalloid to those atoms.", "Electrons between the atoms, as in an electride, count as an atom's unless the density has a maximum there."], "structure": {"cell": {"a": 3.136, "c": 14.108}, "sites": [["Cu", "1a", 0, 0, 0], ["In", "1d", 0.5, 0.5, 0.5], ["In", "2g", 0, 0, 0.3118], ["In", "2h", 0.5, 0.5, 0.1235]], "relaxed_in": "r²SCAN", "starting_structure": "a calculated one from the Alexandria database"}, "values": {"mean_charges_e": {"Cu": -0.24, "In": 0.05}, "charges_of_unlike_sites_e": {"In1": -0.01, "In2": 0.02, "In3": 0.1}, "mean_basin_volumes_Å3": {"Cu": 15.5, "In": 24.7}}, "ground_state": {"method": "r²SCAN", "program": "our DFT code", "energy_above_hull_meV_per_atom": 92, "magnetic_order": "none"}, "run_times": {"this_property": ["Our DFT code, r²SCAN single point with Bader charges (6 atoms, 676 k-points): 17 s on 4 vCPUs (AMD EPYC)."]}}